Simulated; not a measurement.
{"series": "SiI3CH2CHCH2* → SiI2CH2CHCH2* + I*, on the clean faces of conductors", "what_changes": "the face", "about": "These values are gathered from the members' own records, and the series may have further members that aren't given here. A pair of members is compared in the methods that have both. The methods disagree on it if two put it in opposite orders, each by more than any stated margin, and it's otherwise too close to tell if one is within that margin. Signs are counted likewise. A percentage is null where the mean size is within the margin. Agreement between methods doesn't show that they're right.", "quantities": [{"quantity": "the reaction's energy, in eV", "methods_and_checks": ["Plane-wave PAW DFT. rev-vdW-DF2 made the structures and vibrations, from starts that learned potentials proposed, and r²SCAN+rVV10, optB88-vdW and RPBE are single points on those structures. optB88-vdW is close kin to rev-vdW-DF2, so their agreement shows little, and RPBE has no dispersion, so it binds large fragments too weakly. A star marks what is adsorbed. Each fragment is alone in its cell on a clean face, where a film that grows is crowded and rough. Energies are electronic, with no zero-point energy unless they say so. Against 9 binding energies of H, O and small molecules on Ru, Rh and Ir, derived from measurements, the mean absolute error was 0.33 eV (29% of the mean size) in rev-vdW-DF2, 0.49 (43%) in r²SCAN+rVV10, 0.33 (29%) in optB88-vdW and 0.29 (25%) in RPBE. In rev-vdW-DF2, all of them were too strong. RPBE's error is mostly that of NH₃ and two alkanes, which it binds too weakly or not at all. In rev-vdW-DF2, 7 differences between them of over 0.2 eV (0.61 on average) were 25% off, and 100% had the right sign. So rev-vdW-DF2 missed our pass mark (0.2 eV and 25%, with differences under 50% off and 85% right in sign). Trends between faces are barely tested. No measured case had a halogen, a precursor or a large ligand, or was on Mo or a compound."], "members": [{"member": "CoSi(100)", "note": "SiI3CH2CHCH2* is taken as it lands from the gas, with no full bond from its Si to the slab. A form with one may be much lower, and may be the one in which it lands on another face. SiI2CH2CHCH2* has a pose 0.41 eV lower in rev-vdW-DF2 that counts as broken, though its Si–I distance is only 3.29 Å, so its energy depends on where a bond is taken to end.", "r²SCAN+rVV10": -1.53, "optB88-vdW": -1.46, "RPBE": -1.45}, {"member": "CoSi₂(110)", "note": "SiI3CH2CHCH2* is taken as it lands from the gas, with no full bond from its Si to the slab. A form with one may be much lower, and may be the one in which it lands on another face.", "rev-vdW-DF2": -1.6, "r²SCAN+rVV10": -1.81, "optB88-vdW": -1.44, "RPBE": -1.38}, {"member": "CoSi₂(111)", "note": "SiI3CH2CHCH2* is taken as it lands from the gas, with no full bond from its Si to the slab. A form with one may be much lower, and may be the one in which it lands on another face.", "rev-vdW-DF2": -1.53, "r²SCAN+rVV10": -1.75, "optB88-vdW": -1.35, "RPBE": -0.96}, {"member": "IrSi(011)", "note": "SiI3CH2CHCH2* is taken as it lands from the gas, with no full bond from its Si to the slab. A form with one may be much lower, and may be the one in which it lands on another face.", "rev-vdW-DF2": -1.83, "r²SCAN+rVV10": -1.97, "optB88-vdW": -1.88, "RPBE": -1.83}, {"member": "MnP-type RhSi(011)", "note": "SiI3CH2CHCH2* is taken as it lands from the gas, with no full bond from its Si to the slab. A form with one may be much lower, and may be the one in which it lands on another face.", "rev-vdW-DF2": -1.61, "r²SCAN+rVV10": -1.66, "optB88-vdW": -1.46, "RPBE": -1.04}, {"member": "NiSi(010)", "note": "SiI3CH2CHCH2* is taken as it lands from the gas, with no full bond from its Si to the slab. A form with one may be much lower, and may be the one in which it lands on another face.", "rev-vdW-DF2": -1.62, "r²SCAN+rVV10": -1.87, "optB88-vdW": -1.58, "RPBE": -1.4}, {"member": "NiSi(111)", "note": "SiI3CH2CHCH2* is taken as it lands from the gas, with no full bond from its Si to the slab. A form with one may be much lower, and may be the one in which it lands on another face.", "rev-vdW-DF2": -1.77, "r²SCAN+rVV10": -1.98, "optB88-vdW": -1.64, "RPBE": -1.47}, {"member": "NiSi₂(111)", "note": "SiI3CH2CHCH2* is taken as it lands from the gas, with no full bond from its Si to the slab. A form with one may be much lower, and may be the one in which it lands on another face.", "rev-vdW-DF2": -1.18, "r²SCAN+rVV10": -1.31, "optB88-vdW": -1.19, "RPBE": -0.99}, {"member": "PtSi(011)", "note": "SiI3CH2CHCH2* is taken as it lands from the gas, with no full bond from its Si to the slab. A form with one may be much lower, and may be the one in which it lands on another face.", "rev-vdW-DF2": -1.45, "r²SCAN+rVV10": -1.65, "optB88-vdW": -1.34, "RPBE": -1.25}, {"member": "δ-Ni₂Si(100)", "note": "SiI3CH2CHCH2* is taken as it lands from the gas, with no full bond from its Si to the slab. A form with one may be much lower, and may be the one in which it lands on another face.", "rev-vdW-DF2": -2.3, "r²SCAN+rVV10": -2.55, "optB88-vdW": -2.09, "RPBE": -1.99}]}, {"quantity": "the barrier, as the rise from the reactants to the highest of them, the top and the products, in eV", "methods_and_checks": ["Plane-wave PAW DFT. rev-vdW-DF2 made the structures and vibrations, from starts that learned potentials proposed, and r²SCAN+rVV10, optB88-vdW and RPBE are single points on those structures. optB88-vdW is close kin to rev-vdW-DF2, so their agreement shows little, and RPBE has no dispersion, so it binds large fragments too weakly. A star marks what is adsorbed. Each fragment is alone in its cell on a clean face, where a film that grows is crowded and rough. Energies are electronic, with no zero-point energy unless they say so. Against 15 barriers of small molecules on Ru, Rh, Ir and NiAl, derived from measurements (three are those of functionals that match molecular beams, one of them RPBE), the mean absolute error was 0.41 eV (46% of the mean size) in rev-vdW-DF2, 0.50 (55%) in r²SCAN+rVV10, 0.35 (39%) in optB88-vdW and 0.16 (18%) in RPBE. On average rev-vdW-DF2 put the 7 from the gas 0.56 eV (77%) too low, the 5 splittings on the surface 0.29 eV (31%) too low and the 3 recombinations 0.28 eV (22%) too high. In rev-vdW-DF2, 29 differences between them of over 0.2 eV (0.87 on average) were 58% off, and 86% had the right sign. So rev-vdW-DF2 missed our pass mark (0.2 eV and 25%, with differences under 50% off and 85% right in sign). RPBE met it. Trends between faces are barely tested. No measured case had a halogen, a precursor or a large ligand, or was on Mo or a silicide."], "members": [{"member": "CoSi(100)", "note": "SiI3CH2CHCH2* is taken as it lands from the gas, with no full bond from its Si to the slab. A form with one may be much lower, and may be the one in which it lands on another face. SiI2CH2CHCH2* has a pose 0.41 eV lower in rev-vdW-DF2 that counts as broken, though its Si–I distance is only 3.29 Å, so its energy depends on where a bond is taken to end.", "rev-vdW-DF2": 0.18, "r²SCAN+rVV10": 0.25, "optB88-vdW": 0.2, "RPBE": 0.25}, {"member": "CoSi₂(110)", "note": "SiI3CH2CHCH2* is taken as it lands from the gas, with no full bond from its Si to the slab. A form with one may be much lower, and may be the one in which it lands on another face.", "rev-vdW-DF2": 0.53, "r²SCAN+rVV10": 0.55, "optB88-vdW": 0.64, "RPBE": 0.65}, {"member": "CoSi₂(111)", "note": "SiI3CH2CHCH2* is taken as it lands from the gas, with no full bond from its Si to the slab. A form with one may be much lower, and may be the one in which it lands on another face.", "rev-vdW-DF2": 0.49, "r²SCAN+rVV10": 0.52, "optB88-vdW": 0.54, "RPBE": 0.88}, {"member": "IrSi(011)", "note": "SiI3CH2CHCH2* is taken as it lands from the gas, with no full bond from its Si to the slab. A form with one may be much lower, and may be the one in which it lands on another face.", "rev-vdW-DF2": 0.59, "r²SCAN+rVV10": 0.75, "optB88-vdW": 0.53, "RPBE": 0.53}, {"member": "MnP-type RhSi(011)", "note": "SiI3CH2CHCH2* is taken as it lands from the gas, with no full bond from its Si to the slab. A form with one may be much lower, and may be the one in which it lands on another face.", "rev-vdW-DF2": 0.81, "r²SCAN+rVV10": 0.96, "optB88-vdW": 0.92, "RPBE": 1.2}, {"member": "NiSi(010)", "note": "SiI3CH2CHCH2* is taken as it lands from the gas, with no full bond from its Si to the slab. A form with one may be much lower, and may be the one in which it lands on another face.", "rev-vdW-DF2": 0.19, "r²SCAN+rVV10": 0.23, "optB88-vdW": 0.21, "RPBE": 0.26}, {"member": "NiSi(111)", "note": "SiI3CH2CHCH2* is taken as it lands from the gas, with no full bond from its Si to the slab. A form with one may be much lower, and may be the one in which it lands on another face.", "rev-vdW-DF2": 0.34, "r²SCAN+rVV10": 0.35, "optB88-vdW": 0.41, "RPBE": 0.67}, {"member": "NiSi₂(111)", "note": "SiI3CH2CHCH2* is taken as it lands from the gas, with no full bond from its Si to the slab. A form with one may be much lower, and may be the one in which it lands on another face.", "rev-vdW-DF2": 0.58, "r²SCAN+rVV10": 0.61, "optB88-vdW": 0.57, "RPBE": 0.72}, {"member": "PtSi(011)", "note": "SiI3CH2CHCH2* is taken as it lands from the gas, with no full bond from its Si to the slab. A form with one may be much lower, and may be the one in which it lands on another face. ", "rev-vdW-DF2": 0.34, "r²SCAN+rVV10": 0.3, "optB88-vdW": 0.37, "RPBE": 0.44}, {"member": "δ-Ni₂Si(100)", "note": "SiI3CH2CHCH2* is taken as it lands from the gas, with no full bond from its Si to the slab. A form with one may be much lower, and may be the one in which it lands on another face.", "rev-vdW-DF2": 0.4, "r²SCAN+rVV10": 0.44, "optB88-vdW": 0.46, "RPBE": 0.51}], "agreement": {"margin": 0.05, "all methods but RPBE": {"on_each_member's_sign": {"agree": 10, "disagree": 0}, "on_each_pair's_order": {"agree": 35, "disagree": 2, "too_close_to_tell": 8}}, "all methods": {"on_each_member's_sign": {"agree": 10, "disagree": 0}, "on_each_pair's_order": {"agree": 31, "disagree": 8, "too_close_to_tell": 6}}, "r²SCAN+rVV10 against rev-vdW-DF2": {"on_each_member's_sign": {"agree": 10, "disagree": 0}, "on_each_pair's_order": {"agree": 39, "disagree": 0, "too_close_to_tell": 6}, "mean_difference": 0.051, "mean_absolute_difference_as_percent_of_the_mean_size": 13.3, "mean_absolute_difference_in_changes_between_members_as_percent_of_their_mean_size": 29.7}, "optB88-vdW against rev-vdW-DF2": {"on_each_member's_sign": {"agree": 10, "disagree": 0}, "on_each_pair's_order": {"agree": 36, "disagree": 1, "too_close_to_tell": 8}, "mean_difference": 0.04, "mean_absolute_difference_as_percent_of_the_mean_size": 12.1, "mean_absolute_difference_in_changes_between_members_as_percent_of_their_mean_size": 26.7}, "RPBE against rev-vdW-DF2": {"on_each_member's_sign": {"agree": 10, "disagree": 0}, "on_each_pair's_order": {"agree": 32, "disagree": 5, "too_close_to_tell": 8}, "mean_difference": 0.166, "mean_absolute_difference_as_percent_of_the_mean_size": 40.0, "mean_absolute_difference_in_changes_between_members_as_percent_of_their_mean_size": 74.7}}}]}